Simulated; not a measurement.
{"formula": "Mo3Sn", "space_group": "Pm-3n", "property": "plasma frequency and Fermi velocity", "method": {"name": "r²SCAN", "program": "The DFT code and BoltzTraP2 26.3.1", "known_error": "In our tests on 28 metals, its plasma frequencies missed the measured ones by 13% in the median and were mostly too high, most of all in the magnets Fe and FeSn, at 1.7 and 2.6 times the measured."}, "notes": ["BoltzTraP2 interpolated the bands from 385 irreducible k-points. The sums over the Fermi surface are at 300 K, without spin–orbit coupling. The plasma frequency is Drude's, unscreened. All electrons are taken to have one mean free path λ, which isn't calculated. Correlations that make electrons heavier are left out.", "The remaining notes are on the crystal's structure and ground state.", "r²SCAN puts grey tin, the reference for Sn, about 0.1 eV per atom too far below white tin, the metal (against the real difference in Mehl et al., arXiv:2010.07168). So a metal's formation energy can be about 0.1 eV too high for each Sn atom, as our fit to measured intermetallics also finds, with a wide scatter. That changes its energy above the hull only where elemental Sn is a competing phase."], "structure": {"cell": {"a": 5.093}, "sites": [["Mo", "6c", 0.25, 0, 0.5], ["Sn", "2a", 0, 0, 0]], "relaxed_in": "r²SCAN", "starting_structure": "a calculated one from the Materials Project"}, "values": {"plasma_frequency_eV": 5.33, "rms_fermi_velocity_1e5_m_per_s": 5.65, "resistivity_times_mean_free_path_1e-16_ohm_m2": 9.95}, "ground_state": {"method": "r²SCAN", "program": "dft", "energy_above_hull_meV_per_atom": 55, "magnetic_order": "none"}, "run_times": {"this_property": ["r²SCAN single point with band energies, 5 runs (8 atoms, 500 k-points): from 11 s (bands at 70 k-points) to 37 s (bands at 168 k-points) on 4 vCPUs, summing to 1.7 min.", "r²SCAN single point with band energies, 5 runs (8 atoms, 500 k-points): from 8 s (bands at 320 k-points) to 23 s (bands at 385 k-points) on 16 vCPUs (AMD EPYC), summing to 61 s.", "BoltzTraP2, band interpolation and Boltzmann transport, 4 runs (8 atoms, 6 bands): from 3 s (35 irreducible k-points) to 8 s (385 irreducible k-points) on 4 vCPUs (AMD EPYC), summing to 22 s.", "Together these used 24 vCPU-minutes."]}}